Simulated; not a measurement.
{"formula": "LaNbO4", "space_group": "C2/c", "property": "relaxed structure and ground state", "method": {"name": "PBEsol", "program": "dft", "in_general": "The crystal is relaxed with density functional theory in a plane-wave PAW code, using PBEsol, a GGA functional, with spin. DFT starts from a learned potential's guess (PET-MAD or PET-OMat) where that lies near the starting structure, and from the starting structure too where the guess goes far. A few collinear magnetic orders are tried wherever a moment survives, and the relaxation keeps the starting symmetry unless such an order lowers it. All this is at 0 K, for perfectly ordered crystals, without zero-point energy, spin–orbit coupling, a Hubbard U or long-range dispersion forces."}, "structure": {"cell": {"a": 7.248, "b": 11.421, "c": 5.157, "beta": 130.24}, "sites": [["La", "4e", 0, 0.1305, 0.25], ["Nb", "4e", 0, 0.6004, 0.25], ["O", "8f", 0.149, 0.2954, 0.6607], ["O", "8f", 0.2351, 0.4685, 0.1926]], "relaxed_in": "PBEsol", "starting_structure": "a measured one from the Crystallography Open Database", "before_relaxation": {"space_group": "C2/c", "cell": {"a": 7.358, "b": 11.542, "c": 5.216, "beta": 130.93}, "sites": [["La", "4e", 0, 0.1294, 0.25], ["Nb", "4e", 0, 0.6037, 0.25], ["O", "8f", 0.1442, 0.2964, 0.6553], ["O", "8f", 0.2359, 0.4661, 0.1838]]}}, "values": {"volume_Å3_per_atom": 13.58, "density_g_per_cm3": 6.03, "formation_energy_eV_per_atom": -3.206, "band_gap_eV": 3.63, "least_direct_gap_eV": 3.81, "magnetic_order": "none"}, "measured": ["Measured at an unlisted temperature: a = 7.358 Å, b = 11.542 Å, c = 5.216 Å and β = 130.93° (Physica Status Solidi, Sectio A: Applied Research 50, 695, 1978; COD 1525401). The relaxed volume is 2.6% smaller. In the measured cell, the relaxed fractional coordinates put every atom within 0.06 Å of its measured place."], "notes_on_the_results": {"notes": ["Relaxed LaNbO₄: space group C2/c, 12 atoms in the primitive cell, 13.58 Å³ per atom, 6.03 g/cm³", "Neighbours: La has 8 O at 2.43 to 2.54 Å. Nb has 6 O (2 at 1.85, 2 at 1.93 and 2 at 2.43 Å). O1 has 1 Nb at 1.85 Å and 2 La at 2.43 and 2.50 Å. O2 has 2 Nb at 1.93 and 2.43 Å and 2 La at 2.47 and 2.54 Å. The shortest Nb–Nb distance is 3.45 Å, La–Nb 3.64 Å and La–La 3.89 Å.", "Formation energy: −3.206 eV per atom, from double hcp La (space group P6_3/mmc), bcc Nb (space group Im-3m) and O₂ molecules.", "Magnetism: no moments survive from a start with parallel spins.", "Band gap (PBEsol): 3.63 eV, indirect, from Γ to the zone-boundary point k = (0, 1, 0). The least direct gap is 3.81 eV, at a point near k = (0, 0.72, 0). Here k is in the reciprocal axes of the conventional cell."]}, "run_times": {"this_calculation": ["PBEsol single point, 2 runs (12 atoms): 8 s (60 k-points, spin-polarised) and 13 s (224 k-points) on 4 vCPUs (Intel Xeon).", "PBEsol relaxation (12 atoms, 60 k-points, 7 steps): 7 s on 4 vCPUs (AMD EPYC).", "PBEsol single point with band energies, 4 runs (12 atoms, 60 k-points): from 4 s (bands at 11 k-points) to 13 s (bands at 119 k-points) on 4 vCPUs, summing to 26 s.", "Together these used 3.6 vCPU-minutes."]}}